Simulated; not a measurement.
{"formula": "Ag5Au6In", "space_group": "Immm", "property": "optical response and colour of a metal", "method": {"name": "r²SCAN", "program": "dft", "known_error": "In our tests on 21 metals, its reflectance near 633 nm missed the measured one by 4 percentage points in the median, but by 19 to 28 in copper, TiN and AuAl₂, and in an earlier test by 38 in VN."}, "notes": ["The spectrum is that of independent particles, without local fields or spin–orbit coupling. The free electrons' damping isn't calculated, but taken as 0.1 eV. The transitions between bands are smeared by 0.1 eV, and their lifetimes, which would smooth peaks and dips, are left out.", "A reflectance is a flat surface's at normal incidence, and the colour is that of its mirror reflection in daylight. They and ε are means over polarisations. The film is free-standing and has that mean ε, and the sunlight is AM1.5G. The sphere is far smaller than the wavelength, and a value for a range is a mean over photon energy.", "r²SCAN puts the filled d bands of Ag and Au too high, so any transitions from them begin too low, in a true metal by some tenths of an eV.", "The lowest plasmon is taken as the first energy at which ε₁ rises through zero with an ε₂ under 2, or under 5 if that zero is sharp."], "structure": {"cell": {"a": 4.142, "b": 8.253, "c": 12.426}, "sites": [["Ag", "2a", 0, 0, 0], ["Ag", "4i", 0, 0, 0.328], ["Ag", "4j", 0.5, 0, 0.1637], ["Au", "4h", 0, 0.2486, 0.5], ["Au", "8l", 0, 0.2514, 0.1672], ["In", "2d", 0.5, 0, 0.5]], "relaxed_in": "r²SCAN", "starting_structure": "a calculated one from the Alexandria database"}, "values": {"unscreened_plasma_energy_of_free_electrons_eV": 8.11, "least_unscreened_plasma_energy_over_polarisations_eV": 7.91, "polarisation_of_plasmon_and_onset": "none, as they are those of the mean ε", "lowest_plasmon_eV": null, "interband_onset_eV": null, "reflectance_percent": {"450 nm": 54, "550 nm": 76, "633 nm": 87, "650 nm": 88}, "permittivity_at_633_nm": {"ε1": -15, "ε2": 4.4}, "interband_ε2": {"0.5 eV": 52, "0.75 eV": 25, "1 eV": 11, "1.25 eV": 6.9, "1.5 eV": 4.3, "2 eV": 3.7, "3 eV": 6.0, "5 eV": 4.2}, "plasmonic_quality_−ε1/ε2_at_633_nm": 3.3, "colour_CIELAB": {"L*": 90, "a*": 2, "b*": 17, "C*": 18}, "sunlight_absorbed_by_an_opaque_piece_percent": 17, "daylight_through_a_10_nm_film_percent": 49, "width_of_hyperbolic_range_eV": 0.0, "absorption_of_a_small_sphere_in_water_um2_per_um3": {"400 to 700 nm": 31, "700 to 1350 nm": 1.0}, "mean_interband_ε2_from_800_to_2500_nm": 16}, "ground_state": {"method": "r²SCAN", "program": "dft", "energy_above_hull_meV_per_atom": 13, "magnetic_order": "none"}, "notes_on_the_results": {"notes": ["The free electrons' plasma energy is 8.11 eV (8.3 along a, 7.9 along b and 8.2 along c). The mean ε₁ first rises through zero at 5.95 eV, but with an ε₂ of 3.5 that is too damped to count as a plasmon. With such a loss a zero counts only if its width is under a fifth of its energy, and this one's width is more than that energy. The mean ε has no plasmon up to 23 eV.", "Up to 8 eV, the mean ε₂ of the transitions between bands has a local peak of 6.1 at 2.9 eV. It is already over 1 at 0.3 eV, the lowest energy that is looked at, so no onset is given.", "At 633 nm, depending on the polarisation, it reflects 88% along a, 85% along b and 88% along c, a contrast of 3 points.", "The absorption of a small sphere of it in water has no strong, clear peak between 0.5 and 5 eV, but rises to 87 μm² per μm³ by 5 eV. The sphere's plasmon needs ε₁ near −3.5 and a small ε₂.", "From 5.79 eV to 6.08 eV, ε₁ is negative for one polarisation and positive for another. But to count as hyperbolic it has to be larger in size than ε₂ in both, and no such range is 0.05 eV wide. Within that stretch it comes nearest at 5.90 eV, where ε is −0.10 + 3.5i along a, 0.13 + 3.6i along b and −0.13 + 3.6i along c."]}, "run_times": {"this_property": ["r²SCAN single point with independent-particle optics (12 atoms, 288 k-points, 72-point k-mesh for the optics, 177 bands, k·p interpolation between the k-points): 2.8 min on 4 vCPUs (Intel Xeon)."]}}